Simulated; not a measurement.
{"formula": "TaVSe3", "space_group": "C2/m", "property": "magnetocrystalline anisotropy and orbital moments", "method": {"name": "r²SCAN with spin–orbit coupling, in the projected form, by second variation", "program": "dft", "known_error": "Our tests hardly cover such a crystal, and so don't give its error. r²SCAN has no unique form for spins that can tilt. On 60 random magnets with small cells, in the DFT code but with older PAW data and coarser k-meshes, the spin–orbit part in its multicollinear form, which we trust less, differed from the projected form's by a median of 21%, and had the other sign for 6. In the projected form, second variation came within 10% of self-consistent runs for 56 of the 58 of those that had both."}, "notes": ["With so heavy an element, second variation can be a third off a self-consistent result.", "None of the insulators with first-row d³ or high-spin d⁵ ions that we set against measurement had a measured anisotropy over 0.3 meV per magnetic atom. Where the calculated one was larger, PBE and r²SCAN have differed by as much as a factor of two or three.", "The anisotropy is for 0 K, and includes the dipolar energy. We haven't tested the orbital moments against measurements.", "An element's sites are numbered as they come in the structure.", "The remaining notes are on the crystal's structure and ground state.", "r²SCAN+rVV10 can choose the wrong magnetic order, or give one to a crystal that really has none."], "caution": "Some of these results are doubtful; see the notes after them.", "values": {"anisotropy_constant_MJ_per_m3": 0.66, "anisotropy_energy_meV_per_magnetic_atom": 0.44, "easy_axis": "[0.26 1 −0.48]", "hard_axis": "[0.01 1 0.13]", "direction_is_clear_of_the_known_error": null, "orbital_moments_μB": {"spins along [0.26 1 −0.48]": {"Ta": -0.015, "V": -0.01, "Se2": 0.004, "Se3": 0.003}, "spins along [1 −0.54 0.93]": {"Ta": -0.007, "V": -0.003, "Se2": 0.006, "Se3": 0.005}}}, "structure": {"cell": {"a": 13.388, "b": 3.334, "c": 11.797, "beta": 124.88}, "sites": [["Ta", "4i", 0.1508, 0, 0.3947], ["V", "4i", 0.4491, 0, 0.8673], ["Se", "4i", 0.124, 0, 0.0247], ["Se", "4i", 0.23, 0, 0.6547], ["Se", "4i", 0.4759, 0, 0.2876]], "relaxed_in": "r²SCAN+rVV10", "starting_structure": "a calculated one from the Open Quantum Materials Database"}, "ground_state": {"method": "r²SCAN+rVV10", "program": "dft", "energy_above_hull_meV_per_atom": 196, "magnetic_order": "antiferromagnetic"}, "notes_on_the_results": {"notes": ["In the calculated order, spins are parallel out to 2.60 Å, and opposed in all of the V–V pairs at 3.33 Å and in all at 4.23 Å. The real crystal's pattern can be another.", "These values may be far off, even in sign, since it is an insulator whose V has 1 of one spin's d orbitals, and none of the other's, over 80% full.", "Spin–orbit coupling is added to the collinear state by second variation. In r²SCAN the spin moments within atomic spheres are Ta ±0.13, V ±1.39 μB. Without spin–orbit coupling, and on a rough k-mesh, the gap is about 0.2 eV.", "The easiest direction comes out as [0.26 1 −0.48]. Spins along [1 −0.54 0.93] cost 0.44 meV per magnetic atom more, and along [0.01 1 0.13], the hardest, 0.99. The barrier between the first two is K = 0.66 MJ/m³. The order has less symmetry than the crystal, and this is for the domain whose spins are reversed by the shortest step along [1 −1 0] and kept by that along [110].", "In meV per magnetic atom, the energy along [1 −0.54 0.93] less that along [0.26 1 −0.48] is made of +0.45 from spin–orbit coupling in second variation and +0.00 from the dipolar fields between the atoms (without a sample's shape). Half the change in each element's spin–orbit energy is Ta +0.35, V +0.02, Se +0.14. That splits what two elements cause together equally between them, and would add up to the first part if second order were exact.", "Orbital moments are means over a site's atoms, projected on orthogonalised (Löwdin) atomic orbitals, in second variation, and positive where parallel to the atom's spin.", "The dipolar part is summed over the spin density of the run without spin–orbit coupling. It leaves out each atom's field on itself, taking an atom to be all the points that lie nearest to it.", "In its projected form, r²SCAN sees the spin density only along the direction that is being tested, so a tilt of the spins away from that direction has no exchange field.", "The finest k-mesh has 320 points, with a smearing of 0.05 eV. The directions are compared by their free energies at that smearing. The PAW data and the cutoff, of 495 eV, are the defaults of the DFT code.", "The remaining notes are on the crystal's structure and ground state.", "Another structure of this formula, one from OQMD in space group C2/m too but with its atoms arranged differently, lies 46 meV per atom below the crystal.", "In its magnetic order, a distortion strains the crystal by up to 0.2% and shifts atoms by up to 0.03 Å, which is averaged out in the structure that is given.", "The ground state's band edges weren't searched for again with spin–orbit coupling, so its gap with that may be too wide.", "Calculated moments can open a gap as narrow as this crystal's in one that is really a metal, as r²SCAN's do in TaSe₂, though a real gap may also be wider."]}, "run_times": {"this_property": ["r²SCAN single point (20 atoms, 40 k-points, spin-polarised): 36 s on 8 vCPUs (Intel Xeon).", "NumPy and SciPy, dipolar sum over the spin density: 8 s on 8 vCPUs (Intel Xeon).", "r²SCAN single point with force-theorem magnetic anisotropy, continued from the converged state, 2 runs (20 atoms, 40 k-points, spin-polarised): 2.4 min and 9.5 min (320-point k-mesh for the non-self-consistent bands) on 8 vCPUs (Intel Xeon).", "Together these used 1.7 vCPU-hours."]}}